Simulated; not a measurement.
{"formula": "ZrO2", "space_group": "P4_2/nmc", "property": "relaxed structure and ground state", "method": {"name": "r²SCAN+D4", "program": "dft", "in_general": "The crystal is relaxed with density functional theory in a plane-wave PAW code, using r²SCAN+D4, with spin. That is r²SCAN, a meta-GGA functional, with the D4 correction for dispersion forces. DFT starts from a learned potential's guess (PET-MAD or PET-OMat) where that lies near the starting structure, and from the starting structure too where the guess goes far. A few collinear magnetic orders are tried wherever a moment survives, and the relaxation keeps the starting symmetry unless such an order lowers it. All this is at 0 K, for perfectly ordered crystals, without zero-point energy, spin–orbit coupling or a Hubbard U. D4 adds an attraction between pairs of atoms, whose strength goes by their elements, their numbers of neighbours and their estimated charges, and a term for triples. For many elements the pairs' strength can change abruptly with the number of neighbours, which put steps of up to 40 meV per atom in the energies of their measured crystals as we scaled the cells. Such steps turned up with Be, Na, Mg, K, Ca, Cr, Mn, Fe, Co, Ni, Rb, Sr, Tc, Ru, Pd, In, Sn, Cs, Ba, Eu, Re, Os, Tl and Pb, though seldom with some of them. Smaller ones, of up to about 7 meV per atom, also turned up with some of the other elements, most often Mo and W."}, "values": {"volume_Å3_per_atom": 11.22, "density_g_per_cm3": 6.08, "formation_energy_eV_per_atom": -3.773, "band_gap_eV": 4.61, "least_direct_gap_eV": 4.72, "magnetic_order": "none"}, "structure": {"origin_choice": 2, "cell": {"a": 3.595, "c": 5.212}, "sites": [["Zr", "2a", 0.75, 0.25, 0.75], ["O", "4d", 0.25, 0.25, 0.0521]], "relaxed_in": "r²SCAN+D4", "starting_structure": "a calculated one from the Materials Project", "before_relaxation": {"space_group": "P4_2/nmc", "origin_choice": 2, "cell": {"a": 3.6, "c": 5.225}, "sites": [["Zr", "2a", 0.75, 0.25, 0.75], ["O", "4d", 0.25, 0.25, 0.0518]]}}, "notes_on_the_results": {"notes": ["Relaxed ZrO₂: space group P4_2/nmc, 6 atoms in the primitive cell, 11.22 Å³ per atom, 6.08 g/cm³", "Neighbours: Zr has 8 O (4 at 2.07 and 4 at 2.39 Å) [distorted ZrO₈ cube]. O has 4 Zr (2 at 2.07 and 2 at 2.39 Å, the nearest two 120° apart). The shortest Zr–Zr distance is 3.59 Å.", "Formation energy: −3.773 eV per atom, from ω-Zr (space group P6/mmm; r²SCAN+D4 puts this form 13 meV per atom lower than hcp Zr) and O₂ molecules.", "Magnetism: no moments survive from a start with parallel spins.", "Band gap (r²SCAN+D4): 4.61 eV, indirect, from a point near k = (0.22, 0.22, 0) to Γ. The least direct gap is 4.72 eV, at Γ. Here k is in the reciprocal axes of the conventional cell."]}, "run_times": {"this_calculation": ["r²SCAN+D4 single point, 2 runs (6 atoms): 4 s (150 k-points, spin-polarised) and 8 s (576 k-points) on 4 vCPUs.", "r²SCAN+D4 relaxation (6 atoms, 150 k-points, 6 steps): 6 s on 4 vCPUs (AMD EPYC).", "r²SCAN+D4 single point with band energies, 2 runs (6 atoms, 150 k-points): 2 s (bands at 10 k-points) and 3 s (bands at 97 k-points) on 4 vCPUs (AMD EPYC).", "Together these used 92 vCPU-seconds."]}}